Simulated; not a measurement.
{"formula": "Ca2Al2Hf2O9", "space_group": "Pbcn", "property": "point defect", "of": {"defect": "N on O's site", "site": ["O", "4c", 0, 0.4816, 0.25]}, "method": {"name": "DD-RSH-CAM supercell at one k-point, with the atoms held where r²SCAN left them after a search in PBEsol, and corrected for its size", "program": "VASP 6.6.1, with our DFT code for the band gap and the permittivities, and pydefect 0.10.1 for the correction", "known_error": "Four deep acceptors' levels were 0.4 to 1.2 eV deeper than measured."}, "notes": ["VASP then ran DD-RSH-CAM on three of the defect's structures and on the perfect cell, with the atoms held. Those are the states that were stable in r²SCAN or might become so, and the hybrid hasn't tested any other charge. The valence-band top is the perfect cell's highest level, moved by r²SCAN's step from its k-point to the true top, and the gap of 8.5 eV is DD-RSH-CAM's by our DFT code. These values leave out spin–orbit coupling, which hardly changes the ground state's gap. DD-RSH-CAM's share of exact exchange falls from 100% at short range to 29% at long range, which is the inverse of the crystal's electronic permittivity, and is half way between at 0.3 Å. Where a band edge is made of d levels whose shell isn't full, DD-RSH-CAM's gap can be far too wide: by 1 to 3 eV in the monoxides from MnO to NiO (Liu et al., 2020, J. Phys.: Condens. Matter 32, 015502). In our tests it is 0.7 eV too wide in TiO₂, whose shell is empty, and in LiCoO₂, whose cobalt has no moment, it is 6.5 eV where HSE06 gives 4.2.", "Each charge's spin was chosen at a k-point that splits degenerate levels, and in PBEsol unless another came close there, so a higher one may be the true one. Only the nearest neighbours are listed, so longer bonds may be left out.", "The remaining notes are on the crystal's structure and ground state.", "The gap in r²SCAN is typically 20 to 30% too narrow, by our tests."], "values": {"host_band_gap_eV": 8.49, "stable_charges": [1, 0, -1], "transition_levels": [{"charges": "+1/0", "above_valence_band_eV": 3.01, "below_conduction_band_eV": 5.48}, {"charges": "0/-1", "above_valence_band_eV": 3.89, "below_conduction_band_eV": 4.61}]}, "structure": {"cell": {"a": 9.074, "b": 5.53, "c": 14.904}, "sites": [["Ca", "8d", 0.0643, 0.1392, 0.1442], ["Al", "8d", 0.1586, 0.3073, 0.528], ["Hf", "8d", 0.1537, 0.3587, 0.8326], ["O", "4c", 0, 0.4816, 0.25], ["O", "8d", 0.0125, 0.2318, 0.9266], ["O", "8d", 0.1636, 0.3108, 0.4095], ["O", "8d", 0.1645, 0.0309, 0.7724], ["O", "8d", 0.2279, 0.4227, 0.0723]], "relaxed_in": "r²SCAN", "starting_structure": "a guess, made by putting other elements into another crystal's structure, and relaxing or resizing it with learned potentials"}, "ground_state": {"method": "r²SCAN", "program": "our DFT code", "energy_above_hull_meV_per_atom": 0, "magnetic_order": "none"}, "notes_on_the_results": {"notes": ["Charges from +1 to −1 were calculated, in a supercell of 120 atoms whose images lie 10.6 Å apart. There, at one mean-value k-point, away from Γ, VASP relaxed twelve defect structures with PBEsol, and then, with r²SCAN, the best at each charge that the defect held. A relaxation stops, often at its first step in the second functional, once it is predicted to gain under 4 meV more in the first or 8 meV in the second, and that gain is counted. One that runs out of steps may have up to 50 meV left. The size correction (after Kumagai and Oba) uses a static permittivity of 10.1 to 13.8 by axis. Of three sites it is on the one that is lowest at a charge of −1, by 0.36 and 0.59 eV in PBEsol. Its other charges were started only there, and on another site its levels may differ. Of the five sites that O has, only three were calculated.", "As the Fermi level rises through the gap, the defect's charge goes from +1 to 0, then −1. (+1/0) lies 3.01 eV above the valence-band top and 5.48 eV below the conduction-band bottom. (0/−1) lies 3.89 eV above the valence-band top and 4.61 eV below the conduction-band bottom.", "Counting from the valence-band top, the study from r²SCAN's energies, in HSE06's gap of 6.8 eV, has (+1/0) at 1.55 eV; (0/−1) at 2.49 eV. That puts (+1/0) 5.30 eV and (0/−1) 4.35 eV below HSE06's conduction-band bottom.", "At a charge of −1, it has 2 Hf at 2.00 Å and 1 Ca at 2.46 Å, where O had 2 Hf at 2.06 Å and 1 Ca at 2.53 Å. At a charge of 0, with one unpaired electron and 81% of the atoms' spin on one N, it has 2 Hf at 2.12 Å and 2 Ca at 2.56 Å, where O had 2 Hf at 2.06 Å and 2 Ca at 2.53 Å. At a charge of +1, with two unpaired electrons and 82% of the atoms' spin on one N, it has 2 Hf at 2.26 Å, where O had 2 Hf at 2.06 Å."]}, "run_times": {"this_property": ["Our DFT code, r²SCAN DFPT permittivity and Born charges with their ground state (60 atoms, 12 k-points, further k-points of its own for the field's response): 79 s on 16 vCPUs (Intel Xeon).", "Our DFT code, RPA@r²SCAN dielectric matrix at one q-point with its ground state (60 atoms, 2 k-points, 3,120 empty bands, 100 eV screening cutoff): 10 min on 16 vCPUs (Intel Xeon).", "Our DFT code, DD-RSH-CAM single point (60 atoms, 8 k-points): 2.0 min on 32 vCPUs (AMD EPYC).", "Our DFT code, DD-RSH-CAM's screened stand-in single point with band energies (60 atoms, 8 k-points, bands at 2 k-points): 3.4 min on 32 vCPUs (AMD EPYC).", "Our DFT code, HSE06 single point with band energies (60 atoms, 8 k-points, bands at 2 k-points): 2.5 min on 32 vCPUs (AMD EPYC).", "Our DFT code, r²SCAN single point with band energies (60 atoms, 30 k-points, bands at 4 k-points): 24 s on 16 vCPUs (Intel Xeon).", "Our DFT code, r²SCAN DFPT Γ-point phonons, permittivity and Born charges with their ground state (60 atoms, 12 k-points, further k-points of its own for the field's response): 6.5 min on 16 vCPUs (Intel Xeon).", "pydefect, finite-size charge corrections, 13 runs: 2 to 3 s each on 4 vCPUs, summing to 30 s.", "Its runs, timed or not, include those on the perfect crystal, and the semilocal search for the defect's structures."]}}